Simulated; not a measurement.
{"formula": "KLi3TiO4", "space_group": "P-1", "property": "orbital make-up of the electronic states", "method": {"name": "r²SCAN, with Löwdin's projections of the states", "program": "our DFT code", "known_error": "In our tests on 61 crystals, our DFT code and VASP agreed within 0.05 eV on a centre and 1 point on a share nine times in ten, but another choice of orbitals often changes a share by 10 to 60% of itself, and typically moves a centre by 0.1 eV, or by 0.3 for an early metal's d and 0.7 for a metal's p."}, "notes": ["Our DFT code projects the states on free atoms' orbitals, made orthogonal by Löwdin's method, and our own script averages over energy, so counts and shares are approximate.", "A shell's centre is the mean energy of the middle 80% of its filled states, over all its element's atoms, and its marks are the means around their 10% and 90% points. Its count includes its share of the bonds, so a formally empty shell has one too.", "What a shell has below the lowest energy that is counted, as in the 2s bands of N, O and F, is left out, so its count can be short.", "Energies are from the valence-band top, and states are counted down to −12 eV, or −17 for K 3p. A shell may have gaps between its marks, so its centre is a mean and needn't be a level. Weight in a distant band can pull a mark far out, and the centre too.", "The shares of the highest filled and the lowest empty state are means over any states that are degenerate with them. Those within 0.3 eV can differ, since a flatter band nearby can outweigh that state.", "The rest of the states lies in shells that aren't named, such as most elements' outer s, or in no orbital, as between the atoms. Most metals' empty p shells aren't projected on, so their neighbours' counts and shares take in part of that weight.", "The remaining notes are on the crystal's structure and ground state.", "In a wide-gap oxide of Ti, V, Nb, Ta, Mo or W, the gap in r²SCAN is typically 0 to 15% below the measured edge of absorption, by our tests."], "structure": {"cell": {"a": 5.892, "b": 7.509, "c": 9.995, "alpha": 83.3, "beta": 76.51, "gamma": 79.53}, "sites": [["K", "2i", -0.0049, 0.3806, 0.3866], ["K", "2i", 0.0373, 0.1385, 0.1272], ["Li", "2i", 0.1893, 0.4489, 0.8979], ["Li", "2i", 0.1753, 0.9445, 0.3969], ["Li", "2i", 0.1888, 0.1831, 0.6467], ["Li", "2i", 0.4373, 0.0487, 0.8777], ["Li", "2i", 0.4616, 0.5694, 0.3747], ["Li", "2i", 0.466, 0.3113, 0.1176], ["Ti", "2i", 0.1678, 0.7007, 0.1485], ["Ti", "2i", 0.4492, 0.7952, 0.632], ["O", "2i", 0.141, 0.2052, 0.8485], ["O", "2i", 0.1765, 0.7066, 0.3291], ["O", "2i", 0.1867, 0.9438, 0.5921], ["O", "2i", 0.1859, 0.4753, 0.0921], ["O", "2i", 0.3536, 0.6121, 0.7581], ["O", "2i", 0.3631, 0.8397, 0.0294], ["O", "2i", 0.3746, 0.3332, 0.5111], ["O", "2i", 0.3813, 0.102, 0.2766]], "relaxed_in": "r²SCAN", "starting_structure": "a calculated one from the Materials Project"}, "values": {"filled_shells": {"K 3p": {"electrons_per_atom": 6.0, "centre_eV": -11.57, "lower_mark_eV": -11.8, "upper_mark_eV": -11.3}, "Ti 3d": {"electrons_per_atom": 2.2, "centre_eV": -1.99, "lower_mark_eV": -2.5, "upper_mark_eV": -1.3}, "O 2p": {"electrons_per_atom": 5.2, "centre_eV": -1.3, "lower_mark_eV": -2.4, "upper_mark_eV": -0.3}}, "shares_within_0.3_eV_of_the_valence_band_top_percent": {"O 2p": 97, "the rest": 2}, "shares_within_0.3_eV_of_the_conduction_band_bottom_percent": {"Ti 3d": 75, "O 2p": 17, "the rest": 8}, "shares_of_the_highest_filled_state_percent": {"O 2p": 98, "the rest": 1}, "shares_of_the_lowest_empty_state_percent": {"Ti 3d": 70, "O 2p": 14, "the rest": 16}}, "ground_state": {"method": "r²SCAN", "program": "our DFT code", "energy_above_hull_meV_per_atom": 0, "magnetic_order": "none"}, "notes_on_the_results": {"notes": ["The highest energy at which K 3p holds most of the states is −11.18 eV, and the next band begins 8.55 eV above that."]}, "run_times": {"this_property": ["Our DFT code, r²SCAN single point with density of states (36 atoms, 60 k-points, 480-point k-mesh for the density of states): 3.4 min on 16 vCPUs (Intel Xeon)."]}}